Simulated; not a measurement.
{"reaction": "PH2(NEt2) → PH3 + EtN=CHMe", "what": "β-Hydride elimination from NEt2 in (diethylamino)phosphine, in the gas", "ligands": {"NEt2": "diethylamido"}, "about": "Each species is calculated as one uncharged molecule in vacuum, in its lowest form found, whatever its form in a real solid, liquid or vapour. Molecules are chosen to fill series, and some have never been made.", "series": ["β-Hydride elimination from NEt2 in MH2(NEt2), in the gas", "β-Hydride elimination from X in PH2X, in the gas"], "method": {"program": "The DFT code, in Gaussian basis sets, with all electrons and scalar relativity (X2C).", "structures": "Shapes, conformers and spins were searched with the learned potential OrbMol-v2. The lowest few of each spin were then relaxed in PBE0-D3(BJ), which also gave the harmonic vibrations. That used x2c-TZVPPall on C and H, and the energies' basis on other atoms.", "energies": "Single points on those structures, each with a search for lower electronic states, in x2c-TZVPPall (quadruple zeta from K on) with added diffuse functions, and with no counterpoise correction. Open shells are unrestricted, and so is a singlet where that lowers it. Each species has the spin that is lowest in ωB97M-V, which is the main method. ωB97M(2) is a double hybrid.", "CCSD(T)": "On restricted Hartree–Fock orbitals, in x2c-TZVPPall, plus MP2's change on going to x2c-QZVPPall with added diffuse functions. Hf to Hg instead have cc-pwCVTZ-PP and cc-pwCVQZ-PP, with core potentials. The valence is correlated, with any shells just under it, and the rest is frozen. It isn't extrapolated to a complete basis.", "thermal_terms": "An ideal gas at 1 bar, of rigid rotors with PBE0-D3(BJ)'s unscaled harmonic vibrations. The entropy of modes under about 100 cm⁻¹ is damped by Grimme's formula. Only one conformer counts, so entropies and free energies of floppy molecules are rough. All the methods share these terms, and the spin–orbit shift.", "charges_and_bond_orders": "Intrinsic charges and spin populations come from the DFT code's own form of intrinsic atomic orbitals, and bond orders are Wiberg–Mayer indices in similar orbitals.", "spin_orbit_coupling": "Only degenerate radicals' first-order lowering is counted, from their PBE0 orbitals, or for a free atom from the DFT code's built-in PBE atom."}, "check_against_measurements": "This kind of step is unchecked, as the check had no such case. On 16 measured enthalpies of reductive elimination (of H2, CH4, SiH4 or a halogen, mostly from groups 13 and 14), ωB97M-V is off by a mean of 11 kJ/mol (3.7%), and passes the marks that were set beforehand.", "check_of_the_search": "Of 139 random reactions that were searched again, with 2.5 times the effort and other random starts, 0 of 263 species and 2 of 32 saddles came out over 4 kJ/mol lower. The largest fall in a barrier was 41 kJ/mol (13%). The reaction enthalpies moved by a mean of 0.1 kJ/mol (0.04%). That leaves out 1 whose repeat hadn't ended.", "products_less_reactants": {"enthalpy_at_298_K_kJ_per_mol": {"ωB97M-V": 56.6, "PBE0-D3(BJ)": 63.2, "r²SCAN-D4": 51.7, "ωB97M(2)": 56.2, "CCSD(T)": 52.5}, "agreement": "The 5 values agree on its sign. They span 11 kJ/mol, or 20% of ωB97M-V's.", "its_parts_kJ_per_mol": {"ωB97M-V electronic energy": 74.2, "spin–orbit shift": 0.0, "PBE0-D3(BJ) zero-point energy": -22.3, "heating to 298 K": 4.6}, "PBE0-D3(BJ)_entropy_at_298_K_J_per_mol_K": 164, "ωB97M-V_Gibbs_energy_at_1_bar_kJ_per_mol": {"298 K": 8, "500 K": -26, "700 K": -60}, "D3(BJ)_dispersion's_part_of_PBE0's_value_kJ_per_mol": 14.6}, "barrier": {"path": "One step, in the reactant's spin, in which a hydrogen moves from the ligand's β carbon to the centre, through a four-membered ring. No other mechanism was searched, and one may be faster.", "search": "It's the lowest found in 24 tries with the learned potential OrbMol-v2, refined in PBE0-D3(BJ). Only the potential's own saddle, which lies close by, was followed downhill to both sides.", "check_against_measurements": "This reaction counts as unchecked, as the check had too few cases like it. A check on 9 measured activation energies (of β-hydride elimination from alkyls of B, Al and Ga, and of the decay of SiH4, Si2H6 and GeH4) missed its marks, as only 5 gave a saddle in PBE0. With ωB97M-V added for such saddles, 9 of the same cases give one, and ωB97M-V is off by a mean of 10 kJ/mol (6.3%), and most on Si2H6, whose saddle lies under its products. Its changes between like molecules are 83% off, and too few are clear for a verdict.", "from_the_separate_reactants_to_the_saddle_without_tunnelling": {"enthalpy_at_298_K_kJ_per_mol": {"ωB97M-V": 331.4, "PBE0-D3(BJ)": 303.5, "r²SCAN-D4": 292.8, "ωB97M(2)": 330.9, "CCSD(T)": 321.6}, "agreement": "The 5 values agree on its sign. They span 39 kJ/mol, or 12% of ωB97M-V's.", "its_parts_kJ_per_mol": {"ωB97M-V electronic energy": 347.9, "spin–orbit shift": 0.0, "PBE0-D3(BJ) zero-point energy": -17.0, "heating to 298 K": 0.5}, "PBE0-D3(BJ)_entropy_at_298_K_J_per_mol_K": 6, "ωB97M-V_Gibbs_energy_at_1_bar_kJ_per_mol": {"298 K": 330, "500 K": 329, "700 K": 328}, "D3(BJ)_dispersion's_part_of_PBE0's_value_kJ_per_mol": 1.1}, "saddle_in_PBE0-D3(BJ)": {"imaginary_wavenumber_cm⁻¹": 904, "breaking": [{"bond": "C–H", "length_Å": 2.145, "order": 0.09}, {"bond": "P–N", "length_Å": 1.61, "order": 0.98}], "forming": [{"bond": "P–H", "length_Å": 1.429, "order": 0.79}], "moving_hydrogen's_intrinsic_charge_e": 0.05, "centre's_intrinsic_charge_e": 0.81, "atoms_Å": "P 0.000 0.000 0.000; H -0.379 1.158 0.719; H 0.740 0.685 -1.062; C -0.471 -1.407 -3.017; C -1.606 -0.996 -2.101; N -1.189 -0.811 -0.721; C -1.852 -1.191 0.490; C -2.279 -2.620 0.592; H 0.291 -0.628 -3.082; H 0.006 -2.319 -2.651; H -0.843 -1.593 -4.026; H -2.098 -0.094 -2.483; H -2.366 -1.779 -2.077; H -2.572 -0.454 0.852; H 0.182 -0.890 1.103; H -1.434 -3.303 0.456; H -2.702 -2.813 1.579; H -3.048 -2.914 -0.141"}}, "rates": {"method": "Transition-state theory for this one path, with no tunnelling or recrossing. It's capped where the step or its reverse would outrun the collisions of hard spheres 5 Å across. It's the forward rate alone, in the high-pressure limit, so a small molecule at a reactor's pressure can be far slower, and a surface far faster. The rates aren't checked against measurements, and an error of 10 kJ/mol changes one 8-fold at 300 °C. The methods share their entropies, whose error can be tenfold too, and isn't in the spread.", "200 °C": {"log10_of_the_rate_per_s": {"ωB97M-V": -23.3, "PBE0-D3(BJ)": -20.3, "r²SCAN-D4": -19.1, "ωB97M(2)": -23.3, "CCSD(T)": -22.2}, "spread_across_methods_in_powers_of_ten": 4.3, "in_ωB97M-V": {"set_by": "the saddle", "ΔH_kJ_per_mol": 332, "log10_of_the_prefactor_of_exp(−ΔH/RT)_per_s": 13.3}}, "300 °C": {"log10_of_the_rate_per_s": {"ωB97M-V": -16.9, "PBE0-D3(BJ)": -14.3, "r²SCAN-D4": -13.4, "ωB97M(2)": -16.8, "CCSD(T)": -16.0}, "spread_across_methods_in_powers_of_ten": 3.5, "in_ωB97M-V": {"set_by": "the saddle", "ΔH_kJ_per_mol": 331, "log10_of_the_prefactor_of_exp(−ΔH/RT)_per_s": 13.3}}, "400 °C": {"log10_of_the_rate_per_s": {"ωB97M-V": -12.3, "PBE0-D3(BJ)": -10.2, "r²SCAN-D4": -9.3, "ωB97M(2)": -12.3, "CCSD(T)": -11.6}, "spread_across_methods_in_powers_of_ten": 3.0, "in_ωB97M-V": {"set_by": "the saddle", "ΔH_kJ_per_mol": 331, "log10_of_the_prefactor_of_exp(−ΔH/RT)_per_s": 13.4}}}, "species": [{"species": "PH2(NEt2)", "name": "(diethylamino)phosphine", "formula": "C4H12NP", "spin": "singlet", "starts_relaxed": {"by the learned potential": 32, "by DFT, until clearly higher": 3}, "in_PBE0-D3(BJ)": {"bonds_to_the_centre": [{"ligand": "H", "count": 1, "distances_Å": {"P–H": 1.435}, "bond_order": 0.93, "relaxed_force_constant_N_per_m": 294, "ligand's_intrinsic_charge_e": -0.06}, {"ligand": "H", "count": 1, "distances_Å": {"P–H": 1.419}, "bond_order": 0.95, "relaxed_force_constant_N_per_m": 324, "ligand's_intrinsic_charge_e": -0.03}, {"ligand": "NEt2", "count": 1, "distances_Å": {"P–N": 1.7}, "bond_order": 0.96, "relaxed_force_constant_N_per_m": 368, "ligand's_intrinsic_charge_e": -0.25}], "angles_degrees": {"H–P–H": [92], "H–P–N": [100, 103]}, "centre's_charge_e": {"intrinsic": 0.34, "Bader": 1.74}, "dipole_moment_D": 1.5, "highest_filled_level_eV": -6.51, "orbital_gap_eV": 6.28, "zero_point_energy_kJ_per_mol": 413.1, "entropy_at_298_K_J_per_mol_K": 377, "strongest_harmonic_infrared_bands_[cm⁻¹,km/mol]": [[1233, 62], [2281, 115], [2392, 78], [3123, 57], [3132, 50]], "atoms_Å": "P 0.000 0.000 0.000; H -0.800 0.933 -0.742; H 0.952 -0.099 -1.048; C -0.513 -1.887 -2.649; C -1.478 -1.784 -1.486; N -0.835 -1.464 -0.223; C -1.536 -1.953 0.956; C -2.885 -1.302 1.222; H -0.058 -0.924 -2.883; H 0.285 -2.597 -2.426; H -1.043 -2.227 -3.540; H -2.265 -1.055 -1.730; H -1.978 -2.750 -1.355; H -0.881 -1.802 1.817; H -1.663 -3.036 0.842; H -3.575 -1.454 0.390; H -3.345 -1.724 2.117; H -2.772 -0.227 1.377"}}, {"species": "PH3", "name": "phosphine", "formula": "H3P", "spin": "singlet", "starts_relaxed": {"by the learned potential": 16, "by DFT, until clearly higher": 3}, "in_PBE0-D3(BJ)": {"bonds_to_the_centre": [{"ligand": "H", "count": 3, "distances_Å": {"P–H": 1.419}, "bond_order": 1.0, "relaxed_force_constant_N_per_m": 334, "ligand's_intrinsic_charge_e": 0.01}], "angles_degrees": {"H–P–H": [93]}, "centre's_charge_e": {"intrinsic": -0.03, "Bader": 1.5}, "dipole_moment_D": 0.63, "highest_filled_level_eV": -7.89, "orbital_gap_eV": 7.65, "zero_point_energy_kJ_per_mol": 62.8, "entropy_at_298_K_J_per_mol_K": 210, "strongest_harmonic_infrared_bands_[cm⁻¹,km/mol]": [[1002, 17], [1131, 22], [2407, 29], [2418, 100]], "atoms_Å": "P 0.000 0.000 0.000; H 1.240 -0.593 -0.353; H 0.581 1.280 0.195; H 0.134 -0.353 1.368"}}, {"species": "EtN=CHMe", "name": "N-ethylethanimine", "formula": "C4H9N", "smiles": "CC=NCC", "spin": "singlet"}], "run_times": ["search over shapes, conformers and spins, with the learned potential OrbMol-v2, 3 runs (4 to 18 atoms): 12 to 50 s each on 4 vCPUs (AMD EPYC).", "PBE0-D3(BJ) relaxations and vibrations, in the DFT code (18 atoms): 115 s on 8 vCPUs (AMD EPYC).", "single points in four functionals, with PBE0's charges and bond orders, in the DFT code, 2 runs (18 atoms): 72 to 79 s each on 8 vCPUs (AMD EPYC).", "PBE0-D3(BJ) relaxations and vibrations, in the DFT code, 2 runs (4 to 14 atoms): 8 to 23 s each on 4 vCPUs (AMD EPYC).", "single points in four functionals, with PBE0's charges and bond orders, in the DFT code, 2 runs (4 to 14 atoms): 10 to 47 s each on 4 vCPUs (AMD EPYC).", "CCSD(T) in a triple-zeta basis, and MP2 in a quadruple-zeta one, in the DFT code, 3 runs (14 to 18 atoms): 19 to 151 s each on 16 vCPUs (AMD EPYC, Intel Xeon).", "CCSD(T) in a triple-zeta basis, and MP2 in a quadruple-zeta one, in the DFT code (4 atoms): 3 s on 4 vCPUs (AMD EPYC).", "search for the saddle point, with the learned potential OrbMol-v2 (18 atoms): 236 s on 4 vCPUs (AMD EPYC).", "PBE0-D3(BJ) saddle search and vibrations, in the DFT code (18 atoms): 92 s on 8 vCPUs (AMD EPYC)."]}